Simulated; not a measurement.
{"formula": "Ag6W3O8(TeO3)4", "space_group": "C2/c", "property": "point defect", "of": {"defect": "Te on W's site", "site": ["W", "8f", 0.1648, 0.3074, 0.344]}, "method": {"name": "HSE06 supercell at one k-point, with the atoms held where r²SCAN left them after a search in PBEsol, and corrected for its size", "program": "VASP 6.6.1, with our DFT code for the band gap and the permittivities, and pydefect 0.10.1 for the correction"}, "notes": ["An electron that might trap itself beside it wasn't sought.", "The remaining notes are on the crystal's structure and ground state.", "r²SCAN puts Cu's and Ag's filled d levels too high, so such a compound's gap is typically 0.8 to 1.5 eV too narrow, and can close.", "With spin–orbit coupling a gap in r²SCAN is usually too narrow, so it needn't be nearer the real one than the gap without."], "caution": "Some of these results are doubtful; see the notes after them.", "values": {"stable_charges": null, "transition_levels": null}, "structure": {"cell": {"a": 29.822, "b": 6.733, "c": 9.532, "beta": 91.77}, "sites": [["Ag", "8f", 0.0289, 0.1014, 0.4054], ["Ag", "8f", 0.1062, 0.15, 0.7025], ["Ag", "8f", 0.1846, 0.1819, 0.9814], ["W", "4e", 0, 0.5645, 0.25], ["W", "8f", 0.1648, 0.3074, 0.344], ["Te", "8f", 0.08, 0.3584, 0.037], ["Te", "8f", 0.2293, 0.3687, 0.6455], ["O", "8f", 0.0296, 0.3053, 0.1482], ["O", "8f", 0.0329, 0.2726, 0.6518], ["O", "8f", 0.0463, 0.4968, 0.8893], ["O", "8f", 0.0828, 0.1156, 0.9465], ["O", "8f", 0.1248, 0.1861, 0.2304], ["O", "8f", 0.1473, 0.4392, 0.8369], ["O", "8f", 0.1499, 0.2374, 0.5163], ["O", "8f", 0.2075, 0.367, 0.1743], ["O", "8f", 0.2091, 0.0567, 0.336], ["O", "8f", 0.2278, 0.4119, 0.4474]], "relaxed_in": "r²SCAN", "starting_structure": "a measured one from the Crystallography Open Database"}, "ground_state": {"method": "r²SCAN", "program": "our DFT code", "energy_above_hull_meV_per_atom": 10, "magnetic_order": "none"}, "notes_on_the_results": {"notes": ["Charges from +2 to −2 were calculated, in a supercell of 132 atoms whose images lie 11.7 Å apart. There, at one mean-value k-point, away from Γ, VASP relaxed 17 defect structures with PBEsol, and then, with r²SCAN, the best at each charge that the defect held. A relaxation stops, often at its first step in the second functional, once it is predicted to gain under 4 meV more in the first or 8 meV in the second, and that gain is counted. One that runs out of steps may have up to 50 meV left. The size correction (after Kumagai and Oba) uses a static permittivity of 17 to 28 by axis. Of two sites it is on the one that is lowest at a charge of 0, by 0.07 eV in PBEsol. Its other charges were started only there, and on another site its levels may differ.", "VASP then ran HSE06 on four of the defect's structures and on the perfect cell, with the atoms held. Those are the states that were stable in r²SCAN or might become so, and the hybrid hasn't tested any other charge. The valence-band top is the perfect cell's highest level, moved by r²SCAN's step from its k-point to the true top, and the gap of 3.9 eV is HSE06's by our DFT code. These values leave out spin–orbit coupling, which narrows the ground state's gap by 0.11 eV.", "Its levels in HSE06 aren't settled, since the study in r²SCAN, with self-interaction taken out, traps a hole on it, and the hybrid binds it less than that study does, and by under 0.6 eV if at all, on a structure from that study.", "Counting from the valence-band top, the study from r²SCAN's energies, in the same gap, has (+1/0) at 0.57 eV; (0/−2) at 2.16 eV. That study's energy at a charge of +1 isn't plain r²SCAN's, whose self-interaction tends to spread a carrier. The trapped hole's energy is taken from its orbital, as calculated in the same structure without that carrier. Not all of that study's levels are settled.", "These further numbers aren't settled. By HSE06's own states, at +1, 0, −1 and −2, (+1/0) lies 0.23 eV above the valence-band top, and (0/−2) lies 1.71 eV below the conduction-band bottom. The energy of so spread a hole depends on the cell. At its one k-point, the perfect crystal's highest filled level lies 0.00 eV below the valence-band top, and the hole gains up to 0.07 eV by exchange with itself.", "The remaining notes are on the crystal's structure and ground state.", "The ground state's band edges weren't searched for again with spin–orbit coupling, so its gap with that may be too wide."], "on_the_method": {"known_error": "This sort of defect wasn't checked systematically, but donors' levels deeper than 0.1 eV were 0.3 eV from measured ones on average, and anion vacancies' 0.5 eV."}}, "run_times": {"this_property": ["Our DFT code, r²SCAN single point (66 atoms, 15 k-points): 19 s on 16 vCPUs (AMD EPYC).", "Our DFT code, HSE06 single point with band energies (66 atoms, 6 k-points, bands at 5 k-points): 8.6 min on 32 vCPUs (AMD EPYC).", "Our DFT code, r²SCAN single point with band energies (66 atoms, 25 k-points, bands at 4 k-points): 22 s on 16 vCPUs (AMD EPYC).", "Our DFT code, r²SCAN DFPT Γ-point phonons, permittivity and Born charges with their ground state (66 atoms, 25 k-points, further k-points of its own for the field's response): 34 min on 16 vCPUs (AMD EPYC).", "pydefect, finite-size charge corrections, 25 runs: 2 to 6 s each on 4 vCPUs (AMD EPYC), summing to 78 s.", "Its runs, timed or not, include those on the perfect crystal, and the semilocal search for the defect's structures."]}}